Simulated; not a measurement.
{"series": "Core levels after a step on β-Si₃N₄(0001) with 6.0 NH₂ and 6.0 NH per nm²: first HfCl₄ binds at N–H and loses Cl as HCl; then NH₃ replaces the grafted group's Cl with NH₂, releasing HCl (three times); and in this step SiH₂L₂ binds at the grafted group's N–H and loses L as HL", "what_changes": "the ligand L", "about": "These values are gathered from the members' own records, and the series may have further members that aren't given here. A pair of members is compared in the methods that have both. The methods disagree on it if two put it in opposite orders, each by more than any stated margin, and it's otherwise too close to tell if one is within that margin. Signs are counted likewise. A percentage is null where the mean size is within the margin. Agreement between methods doesn't show that they're right.", "quantities": [{"quantity": "Hf 4f7/2 binding energy from the clean face's vacuum level, in eV", "methods_and_checks": ["Plane-wave PAW DFT in VASP 6.6.1, as the difference of total energies with and without a core hole, corrected on a surface for the hole's periodic images. Each functional takes the same structure, which r²SCAN+rVV10 in our DFT code relaxed, mostly from a learned potential's proposal. Each element's binding energies are tied to one measured line, so the functionals' agreement on their size shows little, and it's their changes between members that test them. The runs have a frozen core, and on our test molecules r²SCAN's 2p shifts of Al, Si, P and S were on average 6 to 7% larger than all-electron PySCF's, by up to 0.6 eV, and some metals' were off by as large a share or more. A small shift whose initial- and final-state parts nearly cancel can be off by a larger one. A member with unlike atoms of an element gives the sort that its note names. Unless the quantity names an element, that atom can be of another element from one member to the next, as the one that binds comes first. Outside metals each face has its own zero, its vacuum level, so a change of binding energy between faces includes that of their potentials, and spectra wouldn't show it as it stands. Members can differ in their site and coverage, and their own records have the known errors."], "members": [{"member": "Cl", "note": "4f7/2 of Hf in ClH8HfN3Si, bonded to 3 N, and to 4 N of the surface; its own record has a doubt; its sort is unchecked against measurements", "r²SCAN": 19.64, "HSE06": 19.59, "PBEsol": 19.26}, {"member": "I", "note": "4f7/2 of Hf in H7HfIN3Si, bonded to 3 N, and to 4 N of the surface; its sort is unchecked against measurements", "r²SCAN": 19.36, "HSE06": 19.31, "PBEsol": 19.0}], "agreement": {"margin": 0.1, "all methods": {"on_each_member's_sign": {"agree": 2, "disagree": 0}, "on_each_pair's_order": {"agree": 1, "disagree": 0}}, "HSE06 against r²SCAN": {"on_each_member's_sign": {"agree": 2, "disagree": 0}, "on_each_pair's_order": {"agree": 1, "disagree": 0}, "mean_difference": -0.05, "mean_absolute_difference_as_percent_of_the_mean_size": 0.3, "mean_absolute_difference_in_changes_between_members_as_percent_of_their_mean_size": 0.0}, "PBEsol against r²SCAN": {"on_each_member's_sign": {"agree": 2, "disagree": 0}, "on_each_pair's_order": {"agree": 1, "disagree": 0}, "mean_difference": -0.37, "mean_absolute_difference_as_percent_of_the_mean_size": 1.9, "mean_absolute_difference_in_changes_between_members_as_percent_of_their_mean_size": 7.1}}}, {"quantity": "Si 2p3/2 binding energy from the clean face's vacuum level, in eV", "methods_and_checks": ["Plane-wave PAW DFT in VASP 6.6.1, as the difference of total energies with and without a core hole, corrected on a surface for the hole's periodic images. Each functional takes the same structure, which r²SCAN+rVV10 in our DFT code relaxed, mostly from a learned potential's proposal. Each element's binding energies are tied to one measured line, so the functionals' agreement on their size shows little, and it's their changes between members that test them. The runs have a frozen core, and on our test molecules r²SCAN's 2p shifts of Al, Si, P and S were on average 6 to 7% larger than all-electron PySCF's, by up to 0.6 eV, and some metals' were off by as large a share or more. A small shift whose initial- and final-state parts nearly cancel can be off by a larger one. A member with unlike atoms of an element gives the sort that its note names. Unless the quantity names an element, that atom can be of another element from one member to the next, as the one that binds comes first. Outside metals each face has its own zero, its vacuum level, so a change of binding energy between faces includes that of their potentials, and spectra wouldn't show it as it stands. Members can differ in their site and coverage, and their own records have the known errors."], "members": [{"member": "Cl", "note": "2p3/2 of Si in ClH8HfN3Si, bonded to 2 H, 2 N and Cl; its own record has a doubt; its sort is unchecked against measurements", "r²SCAN": 105.53, "HSE06": 105.6, "PBEsol": 105.4}, {"member": "I", "note": "2p3/2 of Si in H7HfIN3Si, bonded to 2 H, N and I; its sort is unchecked against measurements", "r²SCAN": 104.98, "HSE06": 105.06, "PBEsol": 104.91}], "agreement": {"margin": 0.1, "all methods": {"on_each_member's_sign": {"agree": 2, "disagree": 0}, "on_each_pair's_order": {"agree": 1, "disagree": 0}}, "HSE06 against r²SCAN": {"on_each_member's_sign": {"agree": 2, "disagree": 0}, "on_each_pair's_order": {"agree": 1, "disagree": 0}, "mean_difference": 0.075, "mean_absolute_difference_as_percent_of_the_mean_size": 0.1, "mean_absolute_difference_in_changes_between_members_as_percent_of_their_mean_size": 1.8}, "PBEsol against r²SCAN": {"on_each_member's_sign": {"agree": 2, "disagree": 0}, "on_each_pair's_order": {"agree": 1, "disagree": 0}, "mean_difference": -0.1, "mean_absolute_difference_as_percent_of_the_mean_size": 0.1, "mean_absolute_difference_in_changes_between_members_as_percent_of_their_mean_size": 10.9}}}, {"quantity": "N 1s binding energy from the clean face's vacuum level, in eV", "methods_and_checks": ["Plane-wave PAW DFT in VASP 6.6.1, as the difference of total energies with and without a core hole, corrected on a surface for the hole's periodic images. Each functional takes the same structure, which r²SCAN+rVV10 in our DFT code relaxed, mostly from a learned potential's proposal. Each element's binding energies are tied to one measured line, so the functionals' agreement on their size shows little, and it's their changes between members that test them. The runs have a frozen core, and on our test molecules r²SCAN's 2p shifts of Al, Si, P and S were on average 6 to 7% larger than all-electron PySCF's, by up to 0.6 eV, and some metals' were off by as large a share or more. A small shift whose initial- and final-state parts nearly cancel can be off by a larger one. A member with unlike atoms of an element gives the sort that its note names. Unless the quantity names an element, that atom can be of another element from one member to the next, as the one that binds comes first. Outside metals each face has its own zero, its vacuum level, so a change of binding energy between faces includes that of their potentials, and spectra wouldn't show it as it stands. Members can differ in their site and coverage, and their own records have the known errors."], "members": [{"member": "Cl", "note": "1s of N in ClH8HfN3Si, bonded to 2 H and Hf; its own record has a doubt; its sort is unchecked against measurements", "r²SCAN": 401.12, "HSE06": 401.12, "PBEsol": 401.18}, {"member": "I", "note": "1s of N in H7HfIN3Si, bonded to 2 H and Hf; its sort is unchecked against measurements", "r²SCAN": 400.78, "HSE06": 400.77, "PBEsol": 400.87}], "agreement": {"margin": 0.1, "all methods": {"on_each_member's_sign": {"agree": 2, "disagree": 0}, "on_each_pair's_order": {"agree": 1, "disagree": 0}}, "HSE06 against r²SCAN": {"on_each_member's_sign": {"agree": 2, "disagree": 0}, "on_each_pair's_order": {"agree": 1, "disagree": 0}, "mean_difference": -0.005, "mean_absolute_difference_as_percent_of_the_mean_size": 0.0, "mean_absolute_difference_in_changes_between_members_as_percent_of_their_mean_size": 2.9}, "PBEsol against r²SCAN": {"on_each_member's_sign": {"agree": 2, "disagree": 0}, "on_each_pair's_order": {"agree": 1, "disagree": 0}, "mean_difference": 0.075, "mean_absolute_difference_as_percent_of_the_mean_size": 0.0, "mean_absolute_difference_in_changes_between_members_as_percent_of_their_mean_size": 8.8}}}, {"quantity": "shift from the substrate's own line, of a surface atom that the species has changed, in eV", "methods_and_checks": ["Plane-wave PAW DFT in VASP 6.6.1, as the difference of total energies with and without a core hole, corrected on a surface for the hole's periodic images. Each functional takes the same structure, which r²SCAN+rVV10 in our DFT code relaxed, mostly from a learned potential's proposal. Each element's binding energies are tied to one measured line, so the functionals' agreement on their size shows little, and it's their changes between members that test them. The runs have a frozen core, and on our test molecules r²SCAN's 2p shifts of Al, Si, P and S were on average 6 to 7% larger than all-electron PySCF's, by up to 0.6 eV, and some metals' were off by as large a share or more. A small shift whose initial- and final-state parts nearly cancel can be off by a larger one. A member with unlike atoms of an element gives the sort that its note names. Unless the quantity names an element, that atom can be of another element from one member to the next, as the one that binds comes first. Outside metals each face has its own zero, its vacuum level, so a change of binding energy between faces includes that of their potentials, and spectra wouldn't show it as it stands. Members can differ in their site and coverage, and their own records have the known errors."], "members": [{"member": "Cl", "note": "1s of surface N bonded to H and Si, and to Hf of the species; its own record has a doubt; its sort is unchecked against measurements", "r²SCAN": 0.05, "HSE06": 0.04, "PBEsol": 0.06}, {"member": "I", "note": "1s of surface N bonded to 2 Si, and to Hf of the species; its sort is unchecked against measurements", "r²SCAN": -0.82, "HSE06": -0.81, "PBEsol": -0.77}], "agreement": {"margin": 0.1, "all methods": {"on_each_member's_sign": {"agree": 1, "disagree": 0, "too_close_to_tell": 1}, "on_each_pair's_order": {"agree": 1, "disagree": 0}}, "HSE06 against r²SCAN": {"on_each_member's_sign": {"agree": 1, "disagree": 0, "too_close_to_tell": 1}, "on_each_pair's_order": {"agree": 1, "disagree": 0}, "mean_difference": 0.0, "mean_absolute_difference_as_percent_of_the_mean_size": 2.3, "mean_absolute_difference_in_changes_between_members_as_percent_of_their_mean_size": 2.3}, "PBEsol against r²SCAN": {"on_each_member's_sign": {"agree": 1, "disagree": 0, "too_close_to_tell": 1}, "on_each_pair's_order": {"agree": 1, "disagree": 0}, "mean_difference": 0.03, "mean_absolute_difference_as_percent_of_the_mean_size": 6.9, "mean_absolute_difference_in_changes_between_members_as_percent_of_their_mean_size": 4.6}}}]}